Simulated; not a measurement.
{"formula": "Cs2UBr6", "space_group": "Fm-3m", "property": "lattice thermal conductivity", "of": {"temperature_K": 300}, "method": {"name": "the phonons' Boltzmann equation with three-phonon, four-phonon and isotope scattering but none by spins, and wave-like tunnelling between branches, on forces from r²SCAN+U", "program": "The DFT code, phono3py 4.13 and FourPhonon 1.3, with our own scripts for the force constants", "known_error": "In our tests near 300 K, some in PBEsol, crystals that were too anharmonic for this method or had imaginary modes came out at 0.3 to 4 times the measured value."}, "notes": ["The crystal is taken as perfectly ordered, and any mixing of its elements on one kind of site, as in a solid solution, would usually lower the conductivity, and greatly if their masses differ widely.", "Wavevectors q are in the reciprocal axes of the conventional cell.", "The vibrations are calculated without spin–orbit coupling, which can shift them with such heavy atoms.", "The remaining notes are on the crystal's structure and ground state.", "The ground state's moments on uranium are the spins alone, without the orbital moments that spin–orbit coupling brings. The real moments on uranium, and their order, may be quite different, or they may vanish.", "In our tests on UO₂, CeO₂ and CeF₃, the gap in r²SCAN+U was about 1 to 3 eV too narrow (against the measured gaps in Chen and Kaltsoyannis, J. Phys. Chem. C 126, 11426, 2022; Lukens et al., Chemical Science, 2023; and Itoh et al., Journal of Luminescence, 2009).", "With spin–orbit coupling a gap in r²SCAN+U is usually too narrow, so it needn't be nearer the real one than the gap without.", "r²SCAN+U can choose the wrong magnetic order, or give one to a crystal that really has none.", "With a U, an order of the f orbitals can distort a crystal far more than it really does."], "caution": "Some of these results are doubtful; see the notes after them.", "values": {"conductivity_W_per_m_K": null}, "structure": {"cell": {"a": 11.227}, "sites": [["Cs", "8c", 0.25, 0.25, 0.25], ["U", "4a", 0, 0, 0], ["Br", "24e", 0.2482, 0, 0]], "relaxed_in": "r²SCAN+U (U = 1 eV on uranium)", "starting_structure": "a calculated one from the Materials Project"}, "ground_state": {"method": "r²SCAN+U", "program": "dft", "energy_above_hull_meV_per_atom": 0, "magnetic_order": "ferromagnetic", "kind_of_order_is_decided_in_this_method": false}, "notes_on_the_results": {"notes": ["The conductivity isn't settled, since at 300 K the calculated widths of its phonons are on average 19.1% of their frequencies, counting none as over 100%, and we trust this perturbation theory only up to 8%. Without four-phonon scattering, whose calculated rates are unsure once they are so high, the mean width would be 10.4%. The fitted force constants give no imaginary phonon.", "The solution itself came to 0.18 W/(m K), as a mean over directions. That and the figures below may be far off, and count as no values. In our tests, crystals that were too anharmonic mostly came out at 0.4 to 0.9 times their measured conductivities, but CuI at 4 times. The force constants were fitted to the forces in 56 randomly displaced supercells, with Born charges found by perturbation theory with PBEsol+U, on the crystal as relaxed in that, with a U of 4 eV on uranium.", "The forces are those of the ferromagnetic state that was calculated, at 0 K. Its spins or orbitals then have less symmetry than the crystal, so the fit averages the force constants over their domains, and misses the harmonic forces by 2.5%. Heat that the spins carry is left out, and so is their scattering of phonons. That scattering would lower the lattice's part, above all where the spins are disordered. In our test at 300 K, MnF₂, MnO and MnTe, and NiO and Fe₂O₃ with a U, came out at 0.7 to 1.4 times their measured conductivities, but Cr₂O₃ at 3.4 times.", "The heat capacity is 1.04 MJ/(m³ K). In displacements as large as classical thermal motion's, the cubic forces are 27% of the harmonic ones. The strongest bonds set that figure, which says little of a loosely held atom. Over all the modes, most of which carry little heat, the phonons' widths are on average 19.1% of their frequencies, and would be 10.4% without four-phonon scattering. Four-phonon collisions make 33% of the scattering of those that carry the heat.", "Half of the heat is carried by phonons below 20 cm⁻¹, and nine tenths below 183, in a spectrum that reaches 205 and whose widest gap runs from 84 to 143. Half is carried by free paths of over 2.2 nm, in modes that hold 2.2% of the heat capacity. Half is carried by phonons that are faster than 0.96 km/s, and half by those that live longer than 2.2 ps. These medians follow whichever modes still carry the heat, so more scattering can raise them.", "By frequency, in steps of 20 cm⁻¹ from zero, the shares of the heat are 50, 30, 2, 2, 0, 0, 0, 6, 0 and 8%, with 2% above 200. By branch, counted from the lowest at each wavevector, the first 6 carry 23, 24, 18, 8, 2 and 5%, and the other 21 together 21%.", "These are the 8 modes with the largest shares of the heat on this mesh of 1,331 wavevectors, each with its number of equivalent wavevectors, its frequency, speed and lifetime, and their joint share: branch 3 at q = (1/11, 1/11, 1/11), ×8, 10 cm⁻¹, 2.0 km/s, 8.9 ps, 4.4%; branch 3 at q = (2/11, 0, 0), ×6, 10 cm⁻¹, 1.8 km/s, 14 ps, 3.9%; branch 2 at q = (1/11, 1/11, 1/11), ×8, 5 cm⁻¹, 0.97 km/s, 32 ps, 3.6%; branch 1 at q = (1/11, 1/11, 1/11), ×8, 5 cm⁻¹, 0.97 km/s, 32 ps, 3.6%; branch 1 at q = (3/11, 1/11, 1/11), ×24, 9 cm⁻¹, 1.1 km/s, 6.9 ps, 2.4%; branch 3 at q = (3/11, 1/11, 1/11), ×24, 17 cm⁻¹, 1.8 km/s, 2.6 ps, 2.3%; branch 3 at q = (2/11, 2/11, 0), ×12, 15 cm⁻¹, 1.8 km/s, 4.8 ps, 2.2%; branch 1 at q = (2/11, 2/11, 0), ×12, 7 cm⁻¹, 0.87 km/s, 20 ps, 2.1%. The modes nearest Γ also stand for the longer waves that the mesh misses, so their shares, and those of the lowest frequencies, depend on the mesh. The four-phonon rates are sampled at random, so the lifetime and share of a mode that is scattered mostly that way can be far off.", "It would be 43% higher without four-phonon scattering, the same with one isotope of each element, and 1% lower by relaxation times, which treat every collision as resisting the flow. Tunnelling between modes gives 44% of it, or 0.08 W/(m K), which is left out of the shares of the heat above. Our own correction for the longest sound waves, which phono3py's mesh samples poorly, gives 5% of the conductivity. In grains of 100 nm, whose walls scatter every phonon, it is 0.18 W/(m K), or 100% as much. That includes 0.08 W/(m K) of tunnelling, which was calculated again with the walls' scattering added to the modes' widths. Of the heat in those grains, tunnelling aside, half is carried below 21 cm⁻¹ and nine tenths below 184, and the lowest three branches carry 63%. Tunnelling isn't calculated again for the mean values without four-phonon scattering and with one isotope of each element, but is held at 0.08 W/(m K).", "By the fitted force constants, the lowest optical mode at Γ is 19 cm⁻¹, with 100% of its kinetic energy on Br; and the lowest mode of the waves that double the cell, at L, is 18 cm⁻¹, moving the atoms mostly across the wavevector, with 50% of its kinetic energy on Br, 29% on U and 21% on Cs. Under 40 cm⁻¹ the fit can be off by tens of cm⁻¹, and can hide a weak instability. A mode can be low because its atoms are heavy, so these shares needn't show which atom is held most loosely.", "At 300 K its phonons are strongly damped. Heat then also shifts their frequencies, which is left out, and can change the value by a third or more.", "A separate calculation of its harmonic spectrum, by frozen waves, found no imaginary mode at its own wavevectors.", "The remaining notes are on the crystal's structure and ground state.", "The crystal's relaxation began in space group I4/mmm with 9 atoms in the primitive cell, and ended within 0.03 Å of the higher symmetry of space group Fm-3m.", "The magnetic order is undecided, since the lowest states are too close to rank with confidence. The spins lie 7.9 Å or more apart and hardly couple, so they would be paramagnetic at all but the lowest temperatures.", "The gap depends on the order: in r²SCAN+U and on the same k-points, another state, with opposed spins and no net moment, has a gap that is 0.09 eV wider.", "An order of the f orbitals strains the crystal by up to 0.4% and shifts atoms by up to 0.01 Å, which is averaged out in the structure that is given."]}, "run_times": {"this_property": ["Drawing of randomly displaced supercells: 1 s on 4 vCPUs (AMD EPYC).", "r²SCAN+U single point, 52 runs (spin-polarised): from 1.7 min (36 atoms, 4 k-points) to 26 min (36 atoms, 2×2×2 k-mesh) on 16 vCPUs, summing to 7.5 h.", "r²SCAN+U single point, 2 runs (45 atoms, spin-polarised): 18 min (2×2×2 k-mesh) and 21 min (12 k-points) on 32 vCPUs.", "r²SCAN+U single point, 6 runs (27 atoms, 4 k-points, spin-polarised): 3.8 to 34 min each on 4 vCPUs (AMD EPYC), summing to 77 min.", "PBEsol+U single point, 4 runs (9 atoms, spin-polarised): from 11 s (16 k-points, light settings) to 53 s (3×3×3 k-mesh) on 4 vCPUs (AMD EPYC), summing to 94 s.", "PBEsol+U search for the lowest filling of the orbitals, 2 runs (9 atoms, 2×2×2 k-mesh, spin-polarised, light settings): 11 s to 2.5 min each on 4 vCPUs (AMD EPYC).", "PBEsol+U relaxation (9 atoms, 3×3×3 k-mesh, spin-polarised, 12 steps): 5.3 min on 4 vCPUs (AMD EPYC).", "PBEsol+U relaxation (9 atoms, 5×5×5 k-mesh, spin-polarised, 2 steps): 65 s on 16 vCPUs (AMD EPYC).", "PBEsol+U single point with band energies, 3 runs (9 atoms, 5×5×5 k-mesh, spin-polarised): from 14 s (bands at 34 k-points) to 19 s (bands at 83 k-points) on 16 vCPUs (AMD EPYC), summing to 50 s.", "PBEsol+U DFPT permittivity and Born charges with their ground state (9 atoms, 48 k-points, 96-point k-mesh for the field's response in a reduced basis, 576-point k-mesh for the sum of the electric susceptibility, spin-polarised): 3.4 min on 16 vCPUs (AMD EPYC).", "phono3py and FourPhonon, phonon Boltzmann transport with three-phonon scattering and randomly sampled four-phonon processes, after a fit of force constants to given forces (9 atoms, 1,331 three-phonon q-points): 73 s on 16 vCPUs (AMD EPYC).", "Together these used 148 vCPU-hours."]}}